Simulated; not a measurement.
{"formula": "Ba3Lu2O7", "space_group": "I4/mmm", "property": "surface energy and work function", "of": {"face": "(1 0 5)", "terminations": ["4 O (out of 5 O), with Ba at 1.28 Å beneath it as cut", "O (out of 5 O), with Ba at 1.24 Å beneath it as cut"]}, "method": {"name": "r²SCAN on a slab", "program": "dft", "known_error": "In our r²SCAN tests on four faces of Fe and Ni, work functions were 0.25 to 1.0 eV too low, and Fe's mean surface energy matched measurement; other magnets' are untested."}, "notes": ["The slab was started in the crystal's magnetic order, and no other was tried at the face.", "The surface stress is rough: in our test on one face of a metal, it went from 0.8 to 1.9 N/m with the mesh and the thickness.", "The cut shares one plane's atoms unevenly between the two sides, and a face that ends in a whole plane can have very different values.", "The cut breaks 24.4 Ba–O (2.59 to 3.04 Å) and 4.6 Lu–O (2.14 Å) bonds per nm², for the two new faces together.", "The slab's two sides differ, so its energy and stress are their means, and any pair of numbers is in the order of the terminations.", "The slab is bare and stoichiometric. A learned potential (PET-OMat) chose its cut and starting positions, from which r²SCAN relaxed it, with its middle held. A reconstruction may have been missed, and no other thickness was tried.", "The remaining notes are on the crystal's structure and ground state.", "r²SCAN can give a metal moments that are too large, or that the real one lacks, and can choose the wrong order."], "caution": "Some of these results are doubtful; see the notes after them.", "values": {"mean_surface_energy_J_per_m2": 0.83, "work_function_eV": [5.27, 3.21], "mean_tensile_surface_stress_averaged_over_directions_N_per_m": 0.2, "outer_atoms_move_out_from_slab_middle_A": [{"O": {"least": -0.56, "greatest": 0.35}}, {"O": -0.52}]}, "structure": {"cell": {"a": 4.283, "c": 21.842}, "sites": [["Ba", "2a", 0, 0, 0], ["Ba", "4e", 0, 0, 0.1843], ["Lu", "4e", 0, 0, 0.4019], ["O", "2b", 0, 0, 0.5], ["O", "4e", 0, 0, 0.3031], ["O", "8g", 0, 0.5, 0.0976]], "relaxed_in": "r²SCAN", "starting_structure": "a calculated one from the Alexandria database", "slab": {"atoms": 48, "thickness_A": 12.2, "surface_cell": {"a": 4.28, "b": 15.44, "gamma": 98.0}}}, "ground_state": {"method": "r²SCAN", "program": "dft", "energy_above_hull_meV_per_atom": 71, "magnetic_order": "ferromagnetic", "kind_of_order_is_decided_in_this_method": false}, "notes_on_the_results": {"notes": ["Relaxing forms new O–O bonds of 1.26 Å.", "It moves O atoms by up to 1.5 Å, so the values are of a face that has rearranged, and may no longer end as it was cut.", "Another cut of this face gives 0.78 J/m², as the mean of its two sides.", "The remaining notes are on the crystal's structure and ground state.", "The magnetic order is undecided, since the lowest states are too close to rank with confidence.", "Its largest moments lie on anions, and r²SCAN could have missed a gap that needs a distortion, or an order of the orbitals or charges.", "The crystal's carriers and moments are those of holes in its anions' p bands. A functional without exact exchange spreads such holes too far, and so can a hybrid on the same symmetric structure. A real crystal would probably trap them, on single anions or in bonds between two, and not be a magnetic metal."]}, "run_times": {"this_property": ["The learned potential PET-OMat, first guess at the structure, which DFT may not use (12 atoms): 8 s on 4 vCPUs (AMD EPYC).", "The learned potential PET-OMat, screening and relaxations of candidate slabs, 4 runs: from 67 s (at most 96 atoms, 1 face) to 6.0 min (at most 96 atoms, 13 faces) on 16 vCPUs, summing to 11 min.", "r²SCAN relaxation in a fixed cell, 5 runs (spin-polarised, cell with vacuum): from 57 s (12 atoms, 81 k-points, 6 steps) to 17 min (48 atoms, 27 k-points, 14 steps) on 16 vCPUs, summing to 40 min.", "r²SCAN single point, 9 runs (spin-polarised): from 35 s (12 atoms, 1,014 k-points) to 11 min (48 atoms, 52 k-points, cell with vacuum) on 16 vCPUs, summing to 43 min.", "r²SCAN single point with band energies (12 atoms, 169 k-points, bands at 34 k-points, spin-polarised, cell with vacuum): 62 s on 16 vCPUs (Intel Xeon).", "Together these used 25 vCPU-hours.", "These runs were for 5 cuts of its faces together."]}}